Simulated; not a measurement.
{"formula": "AgSnO(PO4)", "space_group": "C2/c", "property": "point defect", "of": {"defect": "Sn on Ag's site"}, "method": {"name": "HSE06 supercell at one k-point, with the atoms held where r²SCAN left them after a search in PBEsol, and corrected for its size", "program": "VASP 6.6.1, with our DFT code for the band gap and the permittivities, and pydefect 0.10.1 for the correction"}, "notes": ["Charges from +3 to +1 were calculated, in a supercell of 80 atoms whose images lie 10.3 Å apart. There, at one mean-value k-point, away from Γ, VASP relaxed ten defect structures with PBEsol, and then, with r²SCAN, the best at each charge that the defect held. A relaxation stops, often at its first step in the second functional, once it is predicted to gain under 4 meV more in the first or 8 meV in the second, and that gain is counted. One that runs out of steps may have up to 50 meV left. The size correction (after Kumagai and Oba) uses a static permittivity of 8.1 to 11.5 by axis.", "Only the nearest neighbours are listed, so longer bonds may be left out.", "The remaining notes are on the crystal's structure and ground state.", "r²SCAN puts Cu's and Ag's filled d levels too high, so such a compound's gap is typically 0.8 to 1.5 eV too narrow, and can close."], "caution": "Some of these results are doubtful; see the notes after them.", "values": {"host_band_gap_eV": 3.19, "stable_charges": [1, 0], "further_charges_may_be_stable": true, "transition_levels": [{"charges": "+1/0", "above_valence_band_eV": 3.14, "below_conduction_band_eV": 0.06, "kind": "shallow donor"}]}, "structure": {"cell": {"a": 6.944, "b": 8.795, "c": 7.253, "beta": 116.1}, "sites": [["Ag", "4e", 0, 0.3363, 0.25], ["Sn", "4a", 0, 0, 0], ["P", "4e", 0, 0.6818, 0.25], ["O", "4e", 0, 0.0827, 0.25], ["O", "8f", 0.0905, 0.2173, 0.6317], ["O", "8f", 0.1779, 0.4233, 0.9006]], "relaxed_in": "r²SCAN", "starting_structure": "a calculated one from the Alexandria database"}, "ground_state": {"method": "r²SCAN", "program": "our DFT code", "energy_above_hull_meV_per_atom": 30, "magnetic_order": "none"}, "notes_on_the_results": {"notes": ["VASP then ran HSE06 on two of the defect's structures and on the perfect cell, with the atoms held. Those are the states that were stable in r²SCAN or might become so, and the hybrid hasn't tested any other charge. The valence-band top is the perfect cell's highest level, moved by r²SCAN's step from its k-point to the true top, and the gap of 3.2 eV is HSE06's by our DFT code. These values leave out spin–orbit coupling, which narrows the ground state's gap by 0.06 eV.", "As the Fermi level rises through the gap, the defect's charge goes from +1 to 0. (+1/0) is shallow: no supercell had that charge, and a hydrogen-like model with a calculated band mass of 0.4 free-electron masses binds it by roughly 0.057 eV. No negative state was found to be stable in the gap (but no starting structure put a second electron into the first one's distortion).", "Counting from the valence-band top, the study from r²SCAN's energies, in the same gap, has (+1/0) at 3.05 eV. That study's energy at a charge of 0 isn't plain r²SCAN's, whose self-interaction tends to spread a carrier. The trapped electron's energy is taken from its orbital, as calculated in the same structure without that carrier. Not all of that study's levels are settled.", "At a charge of +1, it has 3 O at 2.12 to 2.56 Å, where Ag had 5 O at 2.23 to 2.63 Å (of which 2 O are now 2.67 Å away).", "No run was made at a charge of 0, so a deeper state there isn't ruled out. No run was made at a negative charge, since the search stops where PBEsol shows no level of the defect's own for more electrons, so such a state isn't ruled out.", "A shallow level's depth isn't the hybrid's own, since the model takes its mass and permittivity from the study in r²SCAN. HSE06 often makes so wide a gap too narrow, by a few tenths of an eV or, in the widest, by over 2 eV, so levels may lie further from one edge or both than is given, and one just inside the true gap may be missed."], "on_the_method": {"known_error": "This sort of defect wasn't checked systematically, but donors' levels deeper than 0.1 eV were 0.3 eV from measured ones on average, and anion vacancies' 0.5 eV."}}, "run_times": {"this_property": ["Our DFT code, r²SCAN single point (16 atoms, 48 k-points): 16 s on 4 vCPUs (Intel Xeon).", "Our DFT code, HSE06 single point with band energies (16 atoms, 48 k-points, bands at 2 k-points): 29 s on 16 vCPUs (AMD EPYC).", "Our DFT code, r²SCAN single point with band energies (16 atoms, 100 k-points, bands at 4 k-points): 20 s on 4 vCPUs (Intel Xeon).", "Our DFT code, r²SCAN DFPT Γ-point phonons, permittivity and Born charges with their ground state (16 atoms, 84 k-points, further k-points of its own for the field's response): 1.9 min on 16 vCPUs (Intel Xeon).", "pydefect, finite-size charge corrections, 16 runs: 2 to 4 s each on 4 vCPUs, summing to 45 s.", "Its runs, timed or not, include those on the perfect crystal, and the semilocal search for the defect's structures."]}}